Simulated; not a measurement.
{"formula": "VFeGa", "space_group": "I4mm", "property": "relaxed structure and formation energy", "method": {"name": "r²SCAN", "program": "dft", "known_error": "On magnetic metals in our tests, it missed measured formation enthalpies by 0.08 eV per atom and volumes by 2% on average. Its competing phases and elements may have used any of our builds. Put on one zero, their energies agreed within 0.13 meV per atom in nine of ten, but about one magnetic run in fifty ended in another state."}, "notes": ["A learned potential took the relaxation's first steps, and DFT finished it. No distortion of lower symmetry was looked for, except any that an order of spins or orbitals brings, so the crystal may be unstable against one.", "The hull is built from a list of measured and predicted phases of these elements, in the same method. Most of those were relaxed by a learned potential and then loosely by DFT, which in a few left the potential's cell as it was.", "In our tests the cohesive energies of 22 transition metals missed by 0.4 eV per atom on average, and a compound carries its elements' errors in proportion.", "The states at the Fermi level are averaged over about 0.1 eV.", "The formation energy is relative to bcc V, ferromagnetic bcc Fe and α-Ga.", "Our list of phases has no other structure of this formula, so none was compared.", "r²SCAN puts the magnetic metals Cr, Fe and Co too low in energy beside many of their compounds, so one that has been made can seem unstable, most of all where that element is among its competing phases. In our tests, the formation energies of CoSb, Co₂P, Zr₂Co, HfCo₂, FeGe, FeSi and Cr₃Si lay about 0.1 to 0.2 eV per atom above measured ones, but those of Pt's alloys with Cr or Fe (CrPt₃, FePt, FePt₃ and Fe₃Pt) lay about as far below.", "r²SCAN can give a metal moments that are too large, or that the real one lacks, and can choose the wrong order."], "caution": "Some of these results are doubtful; see the notes after them.", "structure": {"cell": {"a": 2.999, "c": 8.629}, "sites": [["V", "2a", 0, 0, 0], ["Fe", "2a", 0, 0, 0.3531], ["Ga", "2a", 0, 0, 0.6828]], "relaxed_in": "r²SCAN", "before_relaxation": {"source": "a calculated one from the Alexandria database", "space_group": "I4mm", "cell": {"a": 2.881, "c": 9.08}, "sites": [["V", "2a", 0, 0, 0], ["Fe", "2a", 0, 0, 0.3554], ["Ga", "2a", 0, 0, 0.6875]]}}, "values": {"formation_energy_eV_per_atom": -0.12, "energy_above_hull_meV_per_atom": 101, "cohesive_energy_eV_per_atom": 4.18, "band_gap_eV": 0.0, "states_at_fermi_level_per_eV_per_atom": 0.79, "unenhanced_sommerfeld_coefficient_mJ_per_K2_per_mol_of_atoms": 1.87, "density_g_per_cm3": 7.56, "volume_Å3_per_atom": 12.93, "magnetic_order": "ferrimagnetic", "kind_of_order_is_decided_in_this_method": false, "net_moment_μB_per_formula_unit": 0.66, "dimensions_of_bonding": 3, "is_polar": true, "nearest_neighbours_Å": {"V–Fe": 2.47, "Fe–Ga": 2.58}, "neighbours": {"V": "5 Fe (4 at 2.47 and 1 at 3.05 Å), 5 Ga (4 at 2.64 and 1 at 2.74 Å) and 4 V at 3.00 Å", "Fe": "5 V (4 at 2.47 and 1 at 3.05 Å), 5 Ga (4 at 2.58 and 1 at 2.84 Å) and 4 Fe at 3.00 Å", "Ga": "5 Fe (4 at 2.58 and 1 at 2.84 Å), 5 V (4 at 2.64 and 1 at 2.74 Å) and 4 Ga at 3.00 Å"}, "lowest_mixture_of_other_formulas": [{"formula": "VGa", "space_group": "P4/mmm", "share_of_atoms": 0.556, "formation_energy_eV_per_atom": -0.301, "structure_is_by_analogy": true}, {"formula": "Fe3Ga", "space_group": "Pm-3m", "share_of_atoms": 0.222, "formation_energy_eV_per_atom": -0.126, "structure_is_from": "the Materials Project"}, {"formula": "VFe3", "space_group": "Immm", "share_of_atoms": 0.222, "formation_energy_eV_per_atom": -0.115, "structure_is_from": "our own calculations"}], "energy_above_that_mixture_meV_per_atom": 101}, "notes_on_the_results": {"notes": ["The magnetic order is undecided, since the lowest states are too close to rank with confidence."]}, "run_times": {"relaxation_and_ground_state": ["The learned potential PET-OMat, first guess at the structure, which DFT may not use (3 atoms): 10 s on 4 vCPUs (AMD EPYC).", "r²SCAN single point, 3 runs (3 atoms, spin-polarised): from 14 s (243 k-points) to 86 s (784 k-points, light settings) on 4 vCPUs (Intel Xeon), summing to 3.0 min.", "r²SCAN relaxation (3 atoms, 972 k-points, spin-polarised, 7 steps): 25 s on 4 vCPUs (Intel Xeon).", "r²SCAN relaxation, 3 runs (spin-polarised): from 26 s (6 atoms, 540 k-points, 7 steps) to 61 s (3 atoms, 6,561 k-points, 7 steps) on 16 vCPUs (Intel Xeon), summing to 2.3 min.", "r²SCAN single point, 14 runs (light settings): from 7 s (3 atoms, 800 k-points) to 34 s (6 atoms, 400 k-points, spin-polarised) on 4 vCPUs (Intel Xeon), summing to 4.0 min.", "r²SCAN single point, 2 runs (spin-polarised): 33 s (12 atoms, 288 k-points, light settings) and 48 s (6 atoms, 3,200 k-points) on 16 vCPUs (Intel Xeon).", "r²SCAN single point with band energies (3 atoms, 6,400 k-points, bands at 545 k-points, spin-polarised): 22 s on 16 vCPUs (Intel Xeon).", "Together these used 95 vCPU-minutes."]}}